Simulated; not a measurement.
{"material": "amorphous SiO₂/largely crystalline HfO₂ with an oxide layer of 50% Be and 50% Ra", "family": "dipole layers between amorphous silica and largely crystalline hafnia", "design": {"dopant": "Ra", "codopant": "Be", "share": 50}, "added_cations_1e14_per_cm2": {"Be": 3.63, "Ra": 3.63}, "method": "Learned potentials made this structure. NEP89 quenched the two films, and PET-MAD relaxed them, and then, with every mass set to 25 u, melted the middle of the stack at 5000 K, held it at 3200 K for 4.5 ps, cooled it to 1400 K in 9 ps and then to 100 K, and relaxed it. r²SCAN at 500 eV (PAW, Γ point, dipole correction) then relaxed it for up to 12 steps, towards 0.12 eV/Å. Atoms tagged 0 stayed where the potentials put them, and those tagged 2 moved as one body. The undoped stacks' and crystalline oxides' values were calculated beforehand in the DFT code, with the same PAW files. A threshold shift is the vacuum step of a blank, which is the same stack with a layer of HfO₂, less this stack's.", "check_against_measurements": "This method missed its check: for six elements, differences between mean shifts were 0.32 V off, where 0.25 was allowed and predicting no change gives 0.44. That supports a large change's direction, and not its size. The other quantities are unchecked. No measured shift was compared for Be. No measured shift was compared for Ra.", "limits": "There is no silicon channel, gate metal or fixed charge, and the layer was put at the interface by hand. The potentials have no explicit long-range electrostatics. PET-MAD's energies favour large dipoles more than r²SCAN's do, so it probably exaggerates differences between layers. The slab's free faces can set its gap. The melt's height is fixed by an assumed volume for each oxide, which the added thickness mostly repeats.", "note": "This is one small glass. Its step scatters from glass to glass by 0.6 to 1.2 V, depending on the layer, so only the mean of many is a prediction. A state's shares are as the DFT code divides it among the atoms, and another division would give other shares.", "zero_of_the_shifts": "The blank only adds HfO₂ to HfO₂, which should shift nothing, yet its vacuum step lies 0.26 ± 0.05 V from that of the stack with no layer, for an unknown cause. So the zero of these shifts is unsure by about that much, and those from the blank were mostly more negative than the measured ones.", "threshold_shift_of_all_cells_V": {"mean": -0.628, "standard_error": 0.077, "cells": 128, "mean_from_the_stack_with_no_layer": -0.363}, "r2SCAN": {"vacuum_step_hafnia_less_silica_eV": -0.366, "slab_gap_eV": 4.137, "highest_filled_state_shares": {"O": 0.9, "Si": 0.0, "Hf": 0.04, "Ra": 0.06, "Be": 0.0}, "lowest_empty_state_shares": {"O": 0.47, "Si": 0.04, "Hf": 0.47, "Ra": 0.02, "Be": 0.0}, "threshold_shift_V": -1.464, "largest_force_left_eV_per_angstrom": 0.433, "dopants": {"Be": {"effective_coordination_number": 2.99, "oxygen_bond_angstrom": 1.537, "share_of_its_oxygens_on_Si": 0.7, "share_of_its_oxygens_on_Hf": 0.2}, "Ra": {"effective_coordination_number": 5.94, "oxygen_bond_angstrom": 2.803, "share_of_its_oxygens_on_Si": 0.55, "share_of_its_oxygens_on_Hf": 0.45}}, "Si_O_Si_bridges": 43, "oxygens_on_one_Si": 9, "O_O_bonds": 0}, "structure_from_the_learned_potentials": {"cell_angstrom": [10.5, 10.5, 29.0], "elements": "O O Si O O Si O O O O Si Si O Si O O Si Si Si O Si O O O Si Si O O O O Si Si O O O O Si O O O O O Si O Si Si O Si O O O O Si O O O O O O O O Si O Si Si Si O O Si O O O O O Hf O O O O O O Hf Hf Hf Hf O Hf Hf O O O O O O O Hf O Hf O O O O O O Hf O Hf Hf O O Hf O Hf O O O O O Hf Hf Hf O O Hf O O O Hf O O O Hf Hf O O Hf O O O O Hf Hf O O Ra Be Ra O O Be O Be Be O O O O Ra Ra O", "tags": "1001110011011110011100101001010001101000000101000011000101100111111101012112212121111221111122222121122112221122212211111111222211122122121122221111111111111111", "positions_angstrom": [[10.157, 7.578, 9.844], [4.109, 6.675, 7.49], [1.584, 4.051, 8.014], [8.284, 1.108, 10.906], [7.584, 6.599, 10.586], [0.999, 5.387, 12.942], [2.352, 7.379, 5.737], [8.678, 5.124, 7.631], [4.002, 1.758, 10.327], [9.155, 3.728, 9.775], [1.629, 8.667, 6.458], [8.787, 7.67, 10.732], [0.995, 4.077, 13.856], [1.221, 8.081, 9.625], [6.676, 9.969, 12.461], [1.655, 8.47, 8.084], [7.398, 9.168, 8.547], [2.916, 9.539, 11.349], [8.996, 1.852, 12.192], [2.678, 2.79, 12.487], [3.836, 0.393, 6.315], [2.869, 3.189, 7.546], [3.302, 8.192, 12.192], [0.127, 3.354, 7.849], [3.282, 6.737, 11.412], [7.943, 5.652, 6.267], [7.91, 9.407, 5.447], [1.428, 9.338, 10.669], [6.96, 10.434, 7.626], [2.284, 6.936, 10.13], [5.672, 6.67, 7.91], [6.789, 10.482, 6.006], [5.194, 10.15, 5.765], [3.83, 9.615, 10.011], [0.753, 9.253, 13.458], [5.534, 3.272, 6.672], [10.106, 8.131, 13.601], [0.074, 8.82, 5.97], [6.182, 8.06, 8.606], [6.534, 6.389, 6.579], [7.602, 4.289, 5.394], [2.514, 9.981, 6.064], [3.943, 3.288, 6.316], [6.077, 0.239, 9.855], [9.007, 8.393, 6.172], [7.15, 10.461, 11.072], [3.984, 0.674, 7.921], [2.973, 6.073, 6.484], [8.116, 2.613, 7.297], [3.692, 1.853, 5.562], [0.082, 5.18, 11.602], [1.424, 4.072, 9.692], [9.042, 3.619, 8.145], [3.614, 4.779, 5.662], [7.008, 1.477, 5.361], [4.809, 6.399, 11.022], [8.846, 6.849, 5.62], [2.571, 5.753, 12.507], [0.429, 6.686, 13.754], [8.65, 8.45, 7.771], [5.913, 5.393, 8.878], [4.49, 0.484, 9.458], [10.428, 2.595, 11.686], [0.068, 3.883, 10.618], [3.827, 1.828, 11.968], [6.192, 5.637, 10.497], [9.147, 7.952, 12.258], [6.349, 4.311, 11.301], [7.038, 2.917, 6.131], [7.993, 9.162, 10.131], [1.665, 5.462, 7.236], [5.247, 2.218, 12.661], [0.483, 6.005, 23.632], [9.269, 4.311, 17.929], [5.402, 2.488, 18.101], [8.123, 7.747, 21.624], [5.402, 0.751, 21.819], [9.011, 6.02, 19.927], [8.167, 2.495, 23.578], [3.939, 6.014, 19.863], [0.477, 2.506, 23.637], [5.393, 9.524, 18.106], [2.604, 7.834, 19.484], [0.05, 6.04, 18.448], [4.952, 5.987, 17.99], [0.476, 9.508, 23.639], [6.875, 4.246, 23.205], [7.993, 7.918, 19.532], [9.225, 7.742, 17.893], [1.247, 7.587, 17.834], [5.662, 9.158, 16.171], [6.432, 4.613, 18.372], [8.123, 4.244, 21.62], [8.167, 9.492, 23.584], [5.402, 4.251, 21.815], [1.625, 7.757, 23.21], [0.152, 0.753, 21.821], [2.864, 0.779, 19.554], [2.873, 7.762, 21.623], [5.562, 2.694, 16.195], [4.002, 9.502, 19.99], [8.123, 0.743, 21.625], [5.402, 7.754, 21.817], [1.54, 2.38, 19.472], [8.025, 0.749, 19.399], [0.15, 7.756, 21.823], [4.287, 2.502, 22.104], [6.873, 7.747, 23.208], [6.8, 9.552, 19.649], [4.663, 6.077, 16.061], [1.623, 0.756, 23.213], [8.172, 5.991, 23.578], [9.538, 2.5, 22.107], [6.84, 2.433, 19.626], [5.726, 2.499, 23.632], [2.918, 9.508, 23.583], [9.332, 2.516, 19.923], [4.038, 2.52, 19.979], [7.989, 4.105, 19.513], [0.075, 9.417, 17.89], [2.63, 4.236, 19.516], [1.255, 1.306, 14.168], [3.91, 7.913, 17.976], [0.114, 2.678, 18.076], [2.874, 4.254, 21.619], [2.924, 6.006, 23.574], [2.921, 2.509, 23.581], [9.54, 6.0, 22.106], [9.336, 9.48, 19.885], [6.472, 7.381, 18.307], [3.911, 4.115, 17.976], [9.536, 9.503, 22.11], [6.872, 0.746, 23.21], [1.534, 9.714, 19.256], [5.73, 6.0, 23.629], [4.29, 6.003, 22.101], [9.556, 0.787, 17.946], [0.152, 4.251, 21.821], [1.38, 6.088, 19.925], [1.065, 10.066, 16.324], [1.628, 4.254, 23.208], [4.286, 9.503, 22.108], [5.725, 9.499, 23.636], [2.873, 0.76, 21.626], [6.876, 0.787, 14.8], [0.334, 0.223, 13.574], [3.425, 3.8, 15.264], [4.111, 0.734, 17.979], [6.689, 0.724, 17.819], [6.468, 3.148, 12.239], [9.43, 0.724, 13.242], [1.34, 2.63, 13.255], [1.203, 1.002, 15.689], [1.26, 2.188, 16.614], [7.852, 2.768, 12.852], [3.295, 0.27, 12.322], [1.262, 4.496, 17.974], [2.977, 8.407, 15.252], [7.256, 7.054, 15.607], [9.184, 8.374, 14.865]]}, "structure_after_r2SCAN": {"cell_angstrom": [10.5, 10.5, 29.0], "elements": "O O Si O O Si O O O O Si Si O Si O O Si Si Si O Si O O O Si Si O O O O Si Si O O O O Si O O O O O Si O Si Si O Si O O O O Si O O O O O O O O Si O Si Si Si O O Si O O O O O Hf O O O O O O Hf Hf Hf Hf O Hf Hf O O O O O O O Hf O Hf O O O O O O Hf O Hf Hf O O Hf O Hf O O O O O Hf Hf Hf O O Hf O O O Hf O O O Hf Hf O O Hf O O O O Hf Hf O O Ra Be Ra O O Be O Be Be O O O O Ra Ra O", "tags": "1001110011011110011100101001010001101000000101000011000101100111111101012112212121111221111122222121122112221122212211111111222211122122121122221111111111111111", "positions_angstrom": [[10.182, 7.614, 9.824], [4.109, 6.675, 7.49], [1.584, 4.051, 8.014], [8.336, 1.112, 10.882], [7.606, 6.644, 10.57], [1.011, 5.486, 12.848], [2.352, 7.379, 5.737], [8.678, 5.124, 7.631], [4.054, 1.821, 10.256], [9.142, 3.77, 9.76], [1.629, 8.667, 6.458], [8.826, 7.706, 10.724], [0.993, 4.166, 13.721], [1.241, 8.121, 9.626], [6.706, 9.948, 12.417], [1.655, 8.47, 8.084], [7.398, 9.168, 8.547], [2.937, 9.612, 11.332], [9.058, 1.91, 12.138], [2.778, 2.931, 12.362], [3.836, 0.393, 6.315], [2.869, 3.189, 7.546], [3.347, 8.271, 12.171], [0.127, 3.354, 7.849], [3.312, 6.82, 11.394], [7.943, 5.652, 6.267], [7.91, 9.407, 5.447], [1.457, 9.39, 10.64], [6.96, 10.434, 7.626], [2.321, 6.992, 10.107], [5.672, 6.67, 7.91], [6.789, 10.482, 6.006], [5.194, 10.15, 5.765], [3.869, 9.656, 10.005], [0.721, 9.35, 13.396], [5.534, 3.272, 6.672], [10.122, 8.193, 13.602], [0.074, 8.82, 5.97], [6.182, 8.06, 8.606], [6.534, 6.389, 6.579], [7.602, 4.289, 5.394], [2.514, 9.981, 6.064], [3.943, 3.288, 6.316], [6.117, 0.269, 9.838], [9.007, 8.393, 6.172], [7.19, 10.485, 11.05], [3.984, 0.674, 7.921], [2.973, 6.073, 6.484], [8.116, 2.613, 7.297], [3.692, 1.853, 5.562], [0.073, 5.272, 11.514], [1.433, 4.113, 9.669], [9.042, 3.619, 8.145], [3.614, 4.779, 5.662], [7.008, 1.477, 5.361], [4.859, 6.512, 11.02], [8.846, 6.849, 5.62], [2.601, 5.805, 12.433], [0.506, 6.792, 13.643], [8.65, 8.45, 7.771], [5.913, 5.393, 8.878], [4.527, 0.516, 9.445], [10.481, 2.628, 11.587], [0.07, 3.941, 10.583], [3.892, 1.909, 11.903], [6.205, 5.699, 10.484], [9.139, 8.023, 12.242], [6.327, 4.417, 11.346], [7.038, 2.917, 6.131], [8.016, 9.18, 10.108], [1.665, 5.462, 7.236], [5.342, 2.228, 12.55], [0.58, 6.546, 23.371], [9.386, 4.801, 17.684], [5.512, 3.031, 17.894], [8.22, 8.287, 21.363], [5.5, 1.292, 21.558], [9.129, 6.532, 19.683], [8.265, 3.035, 23.317], [4.052, 6.559, 19.589], [0.575, 3.046, 23.376], [5.496, 10.014, 17.85], [2.722, 8.333, 19.222], [0.145, 6.552, 18.174], [5.118, 6.543, 17.654], [0.573, 10.048, 23.378], [6.972, 4.786, 22.944], [8.077, 8.434, 19.267], [9.376, 8.276, 17.744], [1.371, 8.094, 17.583], [5.599, 9.764, 15.907], [6.53, 5.158, 18.198], [8.22, 4.784, 21.359], [8.264, 10.032, 23.323], [5.499, 4.792, 21.554], [1.722, 8.297, 22.949], [0.25, 1.294, 21.56], [2.974, 1.303, 19.295], [2.97, 8.303, 21.362], [5.715, 3.214, 16.003], [4.119, 10.022, 19.733], [8.22, 1.283, 21.364], [5.499, 8.295, 21.556], [1.67, 2.905, 19.191], [8.132, 1.269, 19.155], [0.248, 8.296, 21.562], [4.384, 3.042, 21.844], [6.971, 8.287, 22.947], [6.926, 10.084, 19.413], [4.791, 6.578, 15.742], [1.72, 1.296, 22.952], [8.269, 6.531, 23.318], [9.636, 3.041, 21.846], [6.974, 2.957, 19.379], [5.823, 3.04, 23.371], [3.016, 10.048, 23.322], [9.462, 3.047, 19.682], [4.151, 3.057, 19.734], [8.11, 4.639, 19.251], [0.146, 9.909, 17.722], [2.754, 4.786, 19.231], [1.311, 1.467, 13.978], [4.004, 8.414, 17.712], [0.229, 3.188, 17.829], [2.971, 4.794, 21.358], [3.021, 6.547, 23.313], [3.018, 3.05, 23.32], [9.638, 6.54, 21.845], [9.443, 10.025, 19.662], [6.549, 7.968, 18.063], [4.036, 4.66, 17.711], [9.634, 10.043, 21.849], [6.969, 1.287, 22.949], [1.656, 10.234, 19.019], [5.827, 6.54, 23.368], [4.388, 6.543, 21.84], [9.653, 1.308, 17.71], [0.25, 4.791, 21.56], [1.478, 6.595, 19.66], [1.03, 10.488, 16.086], [1.725, 4.794, 22.947], [4.383, 10.044, 21.847], [5.822, 10.04, 23.375], [2.97, 1.301, 21.365], [7.076, 1.263, 14.895], [0.363, 0.324, 13.575], [3.492, 4.211, 15.082], [4.207, 1.278, 17.743], [6.794, 1.226, 17.594], [6.522, 3.181, 12.165], [9.455, 0.83, 13.236], [1.443, 2.763, 13.141], [1.233, 1.391, 15.508], [1.337, 2.628, 16.35], [7.944, 2.907, 12.702], [3.31, 0.368, 12.26], [1.379, 5.011, 17.695], [2.965, 8.813, 15.199], [6.716, 7.852, 14.292], [9.193, 8.329, 14.858]]}, "run_times": ["melt and quench of 2 cells with the learned potential PET-MAD, 64 runs (160 atoms): 2,158 to 6,108 s each on 4 vCPUs (AMD EPYC, Intel Xeon).", "r²SCAN relaxation, 128 runs (160 atoms): 242 to 1,417 s each on 16 vCPUs (AMD EPYC, Intel Xeon).", "HSE06 single point, 4 runs (160 atoms): 644 to 973 s each on 16 vCPUs (AMD EPYC, Intel Xeon)."]}